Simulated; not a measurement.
{"formula": "La2O2Te", "space_group": "I4/mmm", "property": "relaxed structure and ground state", "method": {"name": "PBE", "program": "VASP 6.6.1", "in_general": "The crystal is relaxed with density functional theory in VASP, a plane-wave PAW code, using PBE, a GGA functional, with spin. DFT starts from a learned potential's guess (PET-MAD or PET-OMat) where that lies near the starting structure, and from the starting structure too where the guess goes far. A few collinear magnetic orders are tried wherever a moment survives, and the relaxation keeps the starting symmetry unless such an order lowers it. All this is at 0 K, for perfectly ordered crystals, without zero-point energy, spin–orbit coupling, a Hubbard U or long-range dispersion forces. VASP gives the energies, forces and stresses, and our own optimiser moves the atoms and the cell, with the stress corrected for the finite cutoff.", "caveats": ["Spin–orbit coupling, which is left out, may narrow this gap. In our tests on 257 tellurides, pooled over methods from PBE and r²SCAN to hybrids and G₀W₀, it took 0.2 eV off the gap in the median, and up to 0.6."]}, "structure": {"cell": {"a": 4.138, "c": 13.211}, "sites": [["La", "4e", 0, 0, 0.3406], ["O", "4d", 0, 0.5, 0.25], ["Te", "2a", 0, 0, 0]], "relaxed_in": "PBE", "starting_structure": "a measured one from the Crystallography Open Database", "before_relaxation": {"space_group": "I4/mmm", "cell": {"a": 4.123, "c": 13.096}, "sites": [["La", "4e", 0, 0, 0.3417], ["O", "4d", 0, 0.5, 0.25], ["Te", "2a", 0, 0, 0]]}}, "values": {"volume_Å3_per_atom": 22.62, "density_g_per_cm3": 6.42, "formation_energy_eV_per_atom": -3.005, "band_gap_eV": 2.03, "least_direct_gap_eV": 2.15, "magnetic_order": "none"}, "measured": ["Measured at an unlisted temperature: a = 4.123 Å and c = 13.096 Å (Weber and Schleid, Zeitschrift für anorganische und allgemeine Chemie 625, 1833, 1999; COD 1522145). The relaxed volume is 1.6% larger. In the measured cell, the relaxed fractional coordinates put every atom within 0.02 Å of its measured place."], "notes_on_the_results": {"notes": ["Relaxed La₂O₂Te: space group I4/mmm, 5 atoms in the primitive cell, 22.62 Å³ per atom, 6.42 g/cm³", "Neighbours: La has 4 O at 2.39 Å and 4 Te at 3.60 Å [LaO₄Te₄ square antiprism]. O has 4 La at 2.39 Å. Te has 8 La at 3.60 Å. The shortest La–La distance is 3.78 Å.", "Formation energy: −3.005 eV per atom, from double hcp La (space group P6_3/mmc), O₂ molecules and trigonal Te (space group P3_121).", "Magnetism: no moments survive from a start with parallel spins.", "Band gap (PBE): 2.03 eV, indirect, from a point near k = (0.3, 0, 0) to the zone-boundary point k = (0, 0, 1). The least direct gap is 2.15 eV, at Γ. Spin–orbit coupling, which is left out, may narrow this gap. In our tests on 257 tellurides, pooled over methods from PBE and r²SCAN to hybrids and G₀W₀, it took 0.2 eV off the gap in the median, and up to 0.6. Here k is in the reciprocal axes of the conventional cell."]}, "run_times": {"this_calculation": ["VASP, PBE single point, 2 runs (5 atoms): 22 s (200 k-points) and 2.0 min (75 k-points, spin-polarised, light settings) on 16 vCPUs.", "The learned potential PET-OMat, finite-difference Hessian to precondition DFT's relaxation (5 atoms): 13 s on 4 vCPUs (Intel Xeon).", "VASP, PBE relaxation (5 atoms, 75 k-points, 3 steps): 37 s on 16 vCPUs (Intel Xeon).", "VASP, PBE single point with band energies (5 atoms, 100 k-points, bands at 90 k-points): 55 s on 16 vCPUs (Intel Xeon).", "Together these used 63 vCPU-minutes."]}}